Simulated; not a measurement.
{"formula": "Al2TeSe2", "space_group": "I4_1md", "property": "point defect", "of": {"defect": "Se vacancy"}, "method": {"name": "HSE06 supercell at one k-point, with the atoms held where r²SCAN+rVV10 left them after a search in PBEsol, and corrected for its size", "program": "VASP 6.6.1, with our DFT code for the band gap and the permittivities, and pydefect 0.10.1 for the correction", "known_error": "Seven anion vacancies' levels were 0.5 eV from measured ones on average."}, "notes": ["Charges from +2 to −2 were calculated, in a supercell of 50 atoms whose images lie 10.7 Å apart. There, at one mean-value k-point, away from Γ, VASP relaxed 14 defect structures with PBEsol, and then, with r²SCAN+rVV10, the best at each charge that the defect held. A relaxation stops, often at its first step in the second functional, once it is predicted to gain under 4 meV more in the first or 8 meV in the second, and that gain is counted. One that runs out of steps may have up to 50 meV left. The size correction (after Kumagai and Oba) uses a static permittivity of 6.8 to 8.1 by axis.", "Only the nearest neighbours are listed, so longer bonds may be left out.", "The remaining notes are on the crystal's structure and ground state.", "The gap in r²SCAN+rVV10 is typically 20 to 30% too narrow, by our tests.", "With spin–orbit coupling a gap in r²SCAN+rVV10 is usually too narrow, so it needn't be nearer the real one than the gap without."], "caution": "Some of these results are doubtful; see the notes after them.", "structure": {"cell": {"a": 7.27, "c": 10.669}, "sites": [["Al", "8b", 0, 0.2213, 0], ["Te", "4a", 0, 0, 0.6017], ["Se", "8b", 0, 0.25, 0.2249]], "relaxed_in": "r²SCAN+rVV10", "starting_structure": "a calculated one, made by putting other elements into a structure from the Materials Project or the Crystallography Open Database and relaxing it with the learned potential PET-OMat"}, "values": {"host_band_gap_eV": 3.29, "stable_charges": [2, 0, -1, -2], "transition_levels": [{"charges": "+2/0", "above_valence_band_eV": 1.01, "below_conduction_band_eV": 2.28}, {"charges": "0/-1", "above_valence_band_eV": 2.07, "below_conduction_band_eV": 1.22}, {"charges": "-1/-2", "above_valence_band_eV": 2.53, "below_conduction_band_eV": 0.75}]}, "ground_state": {"method": "r²SCAN+rVV10", "program": "our DFT code", "energy_above_hull_meV_per_atom": 0, "magnetic_order": "none"}, "notes_on_the_results": {"notes": ["VASP then ran HSE06 on five of the defect's structures and on the perfect cell, with the atoms held. Those are the states that were stable in r²SCAN or might become so, and the hybrid hasn't tested any other charge. The valence-band top is the perfect cell's highest level, moved by r²SCAN's step from its k-point to the true top, and the gap of 3.3 eV is HSE06's by our DFT code. These values leave out spin–orbit coupling, which narrows the ground state's gap by 0.12 eV.", "As the Fermi level rises through the gap, the defect's charge goes from +2 to 0, then −1, then −2. (+2/0) lies 1.01 eV above the valence-band top and 2.28 eV below the conduction-band bottom. It takes more than one electron at once (negative U), and there the charge +1 lies 0.80 eV higher. (0/−1) lies 2.07 eV above the valence-band top and 1.22 eV below the conduction-band bottom. (−1/−2) lies 2.53 eV above the valence-band top and 0.75 eV below the conduction-band bottom.", "Counting from the valence-band top, the study from r²SCAN+rVV10's energies, in the same gap, has (+2/0) at 0.87 eV; (0/−1) at 2.02 eV; (−1/−2) at 2.61 eV.", "At a charge of +2, one Al atom nearby moves 1.3 Å away from the site, and then has 2 Se at 2.39 Å and 2 Te at 2.55 to 2.90 Å, while 2 other Al atoms move 1.3 Å away from the site. At a charge of 0, its 3 nearest Al (at first 2.41 to 2.44 Å away) move by 0.2 to 0.4 Å inwards. At a charge of −1, with one unpaired electron and 73% of the atoms' spin on two Al and two Te, its 3 nearest Al (at first 2.41 to 2.44 Å away) move by 0.2 to 0.6 Å inwards. At a charge of −2, its 3 nearest Al (at first 2.41 to 2.44 Å away) move by 0.3 to 0.7 Å inwards.", "HSE06 often makes so wide a gap too narrow, by a few tenths of an eV or, in the widest, by over 2 eV, so levels may lie further from one edge or both than is given, and one just inside the true gap may be missed."]}, "run_times": {"this_property": ["Our DFT code, r²SCAN single point, 2 runs (10 atoms): 10 s (75 k-points) and 13 s (5×5×5 k-mesh) on 4 vCPUs (AMD EPYC).", "Our DFT code, r²SCAN single point with band energies, 2 runs (10 atoms, 75 k-points): 21 s (bands at 43 k-points) and 21 s (bands at 28 k-points) on 4 vCPUs (AMD EPYC).", "Our DFT code, HSE06 single point with band energies (10 atoms, 75 k-points, bands at 2 k-points): 1.7 min on 16 vCPUs (Intel Xeon).", "Our DFT code, r²SCAN single point with band energies (10 atoms, 75 k-points, bands at 4 k-points): 13 s on 4 vCPUs (Intel Xeon).", "Our DFT code, r²SCAN DFPT Γ-point phonons, permittivity and Born charges with their ground state (10 atoms, 75 k-points, further k-points of its own for the field's response): 65 s on 16 vCPUs (Intel Xeon).", "pydefect, finite-size charge corrections, 18 runs: 2 to 4 s each on 4 vCPUs, summing to 47 s.", "Its runs, timed or not, include those on the perfect crystal, and the semilocal search for the defect's structures."]}}